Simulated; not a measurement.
{"formula": "K2Zn(H2P2O7)2·2H2O", "space_group": "P-1", "property": "point defect", "of": {"defect": "interstitial K"}, "method": {"name": "r²SCAN supercell at one k-point, searched from several starting structures in PBEsol, relaxed in VASP, given its energies by single points in our DFT code, corrected for its size, and set against HSE06's band edges", "program": "VASP 6.6.1 for the supercells' structures, with our DFT code for their energies, our DFT code for the band edges and the permittivity, and pydefect 0.10.1 for the correction", "known_error": "This sort of defect wasn't checked systematically, but donors' levels deeper than 0.1 eV were 0.4 eV from measured ones on average, and anion vacancies' 0.6 eV; formation energies were 0.5 eV off for Schottky and Frenkel pairs, nearly all in halides, and a like calculation of neutral oxygen vacancies was 0.8 eV off. All those tests but the oxygen vacancies' had VASP's energies for the supercells, and not our DFT code's. The cells weren't relaxed again in our DFT code, which would usually change the energies only slightly."}, "notes": ["Charges from +1 to −1 were calculated, in a supercell of 93 atoms whose images lie 9.6 Å apart. There, at one mean-value k-point, away from Γ, VASP relaxed seven defect structures with PBEsol, and then, with r²SCAN, the best at each charge that the defect held. A relaxation stops, often at its first step in the second functional, once it is predicted to gain under 4 meV more in the first or 8 meV in the second, and that gain is counted. One that runs out of steps may have up to 50 meV left. The size correction (after Kumagai and Oba) uses a static permittivity of 5.1 to 6.6 by axis.", "The remaining notes are on the crystal's structure and ground state.", "The gap in r²SCAN is typically 20 to 30% too narrow, by our tests."], "caution": "Some of these results are doubtful; see the notes after them.", "structure": {"cell": {"a": 6.835, "b": 7.364, "c": 7.549, "alpha": 80.39, "beta": 72.46, "gamma": 82.96}, "sites": [["K", "2i", 0.3898, 0.7611, 0.2008], ["Zn", "1a", 0, 0, 0], ["H", "2i", 0.113, 0.3133, 0.7837], ["H", "2i", 0.1278, 0.1747, 0.642], ["H", "2i", 0.2508, 0.4529, 0.0315], ["H", "2i", 0.4477, 0.2259, 0.4266], ["P", "2i", 0.179, 0.2232, 0.2539], ["P", "2i", 0.2502, 0.6873, 0.7409], ["O", "2i", 0.0487, 0.2084, 0.7657], ["O", "2i", 0.0626, 0.7345, 0.6484], ["O", "2i", 0.2079, 0.1046, 0.1027], ["O", "2i", 0.2432, 0.8242, 0.8697], ["O", "2i", 0.2417, 0.488, 0.8317], ["O", "2i", 0.2661, 0.1433, 0.413], ["O", "2i", 0.2671, 0.4153, 0.1639], ["O", "2i", 0.4343, 0.7099, 0.5591]], "relaxed_in": "r²SCAN", "starting_structure": "a measured one from the Crystallography Open Database"}, "values": {"host_band_gap_eV": 7.13, "stable_charges": null, "transition_levels": [{"charges": "+1/0", "above_valence_band_eV": null, "below_conduction_band_eV": null}], "formation_energy_with_fermi_level_at_valence_band_top_eV": {"+1": -1.74, "0": null}, "formation_energy_with_fermi_level_in_mid_gap_eV": 1.83, "growth_for_these_energies": {"favours_the_defect": "most", "chemical_potentials_from_elements_at_0_K_eV": {"K": -3.42}, "in_equilibrium_with": ["H₂ gas at 1000 K and 1 bar", "solid K(H₃PO₄)(H₂PO₄) from the Materials Project", "solid KH₂PO₄ from the Materials Project"]}, "opposite_growth": {"chemical_potentials_from_elements_at_0_K_eV": {"K": -3.83}, "in_equilibrium_with": ["O₂ gas at 1000 K and 1 bar", "solid K(H₃PO₄)(H₂PO₄) from the Materials Project", "solid KZn₂(HPO₄)(PO₄) from the Materials Project", "solid Zn₂P₂O₇ from the Materials Project", "solid Zn(H₂PO₄)₂·2H₂O from the Materials Project"], "adds_to_formation_energy_eV": 0.41}, "unpaired_electrons": {"+1": 0, "0": 1}}, "ground_state": {"method": "r²SCAN", "program": "our DFT code", "energy_above_hull_meV_per_atom": 0, "magnetic_order": "none"}, "notes_on_the_results": {"notes": ["Aligned by the mean electrostatic potential, HSE06's valence-band top lies 0.93 eV below r²SCAN's, and its conduction-band bottom 0.36 eV above r²SCAN's, whose gap is 5.84 eV with the supercell's settings. Unless it is said below, a deep level stays put while those edges move, so its depth changes by that edge's shift.", "The formation energies and levels are from single points in our DFT code with r²SCAN, at the same k-point, on the structures that VASP relaxed: the perfect cell's and the defect's at charges of +1, 0 and −1, and also as the trapped electron distorts it. The elements' energies are our DFT code's too, as the chemical potentials are. The structures, the spins, the orbitals that decide which states count and the relaxation that follows a capture are VASP's. So are r²SCAN's own gap and band edges above.", "At a charge of +1, it has 8 O at 2.63 to 3.12 Å, 4 H at 2.67 to 2.86 Å and 2 P at 3.04 to 3.13 Å. At a charge of −1, it has 7 O at 2.60 to 3.03 Å and 2 H at 2.76 to 2.98 Å, and one H atom has moved 2.6 Å away from it. At a charge of 0 the defect has the localised electron. 32% of its orbital is on one P, with 61% in all on four O nearby. The P's 4 bonds to O, of 1.50 to 1.62 Å, lengthen by between 0.02 and 0.95 Å. The P moves 0.24 Å relative to those neighbours. A bond breaks between one O and one P, which part from 1.62 to 2.57 Å.", "From its element at 0 K, whatever else that would form, it costs 3.42 eV less.", "The following capture's numbers are only for information, and aren't settled, since the energy of one of its two charges isn't. At a charge of 0 the defect can capture a hole from the valence-band top, which frees 5.00 eV. The atoms then move, and give 4.03 eV to phonons, so the emission peaks at 0.97 eV. Of that relaxation, 0.48 eV is the correction for the cell's size, mostly for the ions' polarisation beyond it. The motion and its forces are only those within the cell. By the forces that set off that motion, the phonons' mean energy is 62 meV, and so the Huang–Rhys factor is 66. That makes the band 1.17 eV wide at half its height in the cold, and 1.29 eV at 300 K. The two states' parabolas cross 0.06 eV up, which is the classical barrier to capture without light. Any error in HSE06's gap passes into these energies.", "At a charge of −1 the defect has more electrons than its kind usually holds. The extra electrons may be trapped on the host's atoms beside it, and no run shows whether they would be lower if trapped far away.", "At a charge of 0 the electron is loosely trapped. In our tests such ones came out up to 1.1 eV deeper than in HSE06, so that charge's energy and levels aren't settled. A charge more negative than 0 would be unusual for this defect, and isn't counted. Whether a charge more negative than 0 is stable isn't known, since that turns on an energy that this method can't give.", "These numbers aren't settled, and are only for information. The charges that came out stable are +1, 0 and −1. With the Fermi level at the valence-band top, the formation energy came out at 3.26 eV at a charge of 0 and 9.63 eV at −1. A localised carrier's energy is from an orbital of the distorted cell without it, and moves with its band edge from r²SCAN to HSE06. Counted from the valence-band top, the runs put the level (+1/0) at 5.00 eV and the level (0/−1) at 6.37 eV.", "H₂ and O₂ are taken as no richer than at 1000 K and 1 bar, and all else is at 0 K. With the Fermi level less than 1.74 eV above the valence-band top its energy is below zero, so it would form until it had pushed the Fermi level back.", "Only its likeliest places were calculated, so a lower one may have been missed. At a charge of −1 it has pushed one H so far that it may have taken that atom's site, and left that atom as the interstitial. The two may then cost less apart. Only the nearest neighbours are listed, so longer bonds may be left out. HSE06 often makes so wide a gap too narrow, by a few tenths of an eV or, in the widest, by over 2 eV, so levels may lie further from one edge or both than is given, and one just inside the true gap may be missed. The edges' error also passes into the formation energies of charged states, and of those with a shallow or localised carrier."]}, "run_times": {"this_property": ["Our DFT code, r²SCAN single point (31 atoms, 36 k-points): 9 s on 16 vCPUs (AMD EPYC).", "Our DFT code, HSE06 single point with band energies (31 atoms, 3×3×3 k-mesh, bands at 1 k-point): 2.9 min on 16 vCPUs (AMD EPYC).", "Our DFT code, r²SCAN single point with band energies (31 atoms, 60 k-points, bands at 4 k-points): 11 s on 16 vCPUs (AMD EPYC).", "Our DFT code, r²SCAN DFPT Γ-point phonons, permittivity and Born charges with their ground state (31 atoms, 36 k-points, further k-points of its own for the field's response): 97 s on 16 vCPUs (AMD EPYC).", "pydefect, finite-size charge corrections, 16 runs: 2 to 5 s each on 4 vCPUs (AMD EPYC), summing to 50 s.", "Our DFT code, r²SCAN single point, 5 runs (1 k-point): from 19 s (93 atoms) to 39 s (94 atoms, spin-polarised) on 4 vCPUs (Intel Xeon), summing to 2.1 min.", "Our DFT code, r²SCAN single point with band energies (31 atoms, 60 k-points, bands at 13 k-points): 2.1 min on 4 vCPUs (Intel Xeon).", "Its runs, timed or not, include those on the perfect crystal, and any on an element, but not those behind its hull of competing phases."]}}